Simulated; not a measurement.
{"formula": "YbNiB4", "space_group": "Pbam", "property": "Bader charges", "method": {"name": "r²SCAN, with Bader's analysis of the density", "program": "our DFT code", "known_error": "In our tests on over 100 crystals, our DFT code's and VASP's mean charges of an element differed by 0.01 e in the median, and by about 0.3 e at most, in perchlorates, where our DFT code's match a calculation with all the electrons."}, "notes": ["Sites are numbered by element in the order of the structure's list, and are given only where an element's atoms differ by 0.05 e or more.", "A Bader charge is not an oxidation state: in a salt it's usually smaller, and in an alloy it also counts how the atoms share the space.", "Our own script averages the atoms' charges, and gives any maximum of the density on a bond between two like atoms of a non-metal or metalloid to those atoms.", "Electrons between the atoms, as in an electride, count as an atom's unless the density has a maximum there.", "The values leave out spin–orbit coupling.", "The remaining notes are on the crystal's structure and ground state.", "A real form can lie above another if it is made at high pressure or temperature. DFT can also misrank two forms, as r²SCAN puts rutile above anatase, and hcp Co above bcc.", "r²SCAN binds trivalent Yb too weakly, by about 0.6 eV for each Yb atom beyond its usual error, and divalent YbCl₂ by 0.4, in our tests against measurement. It also puts Yb's filled 4f levels too high, which narrows the gap of a compound of divalent Yb or closes it."], "caution": "The crystal's structure or ground state is in some doubt; see the notes after the results.", "values": {"mean_charges_e": {"Yb": 1.56, "Ni": 0.25, "B": -0.45}, "charges_of_unlike_sites_e": {"B1": -0.46, "B2": -0.47, "B3": -0.42, "B4": -0.45}, "mean_basin_volumes_Å3": {"Yb": 12.3, "Ni": 9.8, "B": 8.4}}, "structure": {"cell": {"a": 5.875, "b": 11.383, "c": 3.338}, "sites": [["Yb", "4g", 0.1279, 0.1502, 0], ["Ni", "4g", 0.1337, 0.4123, 0], ["B", "4h", 0.0225, 0.6914, 0.5], ["B", "4h", 0.113, 0.5472, 0.5], ["B", "4h", 0.1377, 0.9675, 0.5], ["B", "4h", 0.2161, 0.8155, 0.5]], "relaxed_in": "r²SCAN", "starting_structure": "a measured one from the Crystallography Open Database"}, "ground_state": {"method": "r²SCAN", "program": "our DFT code", "energy_above_hull_meV_per_atom": 30, "magnetic_order": "antiferromagnetic"}, "notes_on_the_results": {"notes": ["The remaining notes are on the crystal's structure and ground state.", "The crystal lies 30 meV per atom above another structure of this formula, one built by analogy with a form of ErNiB₄, in space group I4/mmm.", "Only some starts reach its moments, and DFT often gives such a metal moments that the real one lacks, so this one's may not be real.", "Spin–orbit coupling takes the ground state's density of states at the Fermi level from 0.34 to 0.54 per eV per atom. So large a change may come from a sharp peak, and is then unreliable.", "Spin–orbit coupling takes the ground state's largest spin moment from 0.38 to 0.17 μB."]}, "run_times": {"this_property": ["Our DFT code, r²SCAN single point with Bader charges (48 atoms, 216 k-points, spin-polarised): 3.2 min on 16 vCPUs (AMD EPYC)."]}}